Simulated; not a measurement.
{"formula": "Na5GdMo4O16", "space_group": "I4_1/a", "property": "infrared spectrum", "method": {"name": "r²SCAN, from the harmonic vibrations at Γ and the Born charges, with those charges from Berry phases, and with the electronic permittivity in HSE06", "program": "dft", "known_error": "In our tests of r²SCAN on 200 measured infrared and Raman lines of 41 crystals, half of the frequencies were within 1.6% and nine in ten within 7%, soft ones worst, but no intensity was compared with a measurement; none of those tests was on a magnet."}, "notes": ["In our tests HSE06's electronic permittivity was 5% below the measured one in MnO, and 7 to 25% below PBEsol+U's in four oxides.", "By symmetry, the optical modes are 18Ag + 20Bg + 20Eg, seen in Raman spectra alone; 19Au + 19Eu, seen in infrared spectra alone; and 18Bu, seen in neither.", "Only a few kinds of bond are examined in naming a mode's motion, so it may also stretch others.", "The lines are at their harmonic, transverse frequencies. Stability away from Γ wasn't calculated. Intensities are areas, averaged over directions and for a mole of the formula as it's written. A relative one has the largest as 100, and is null where symmetry forbids the line. Brackets give the direction of the field that is absorbed. Only the main shares of the kinetic energy are given.", "The remaining notes are on the crystal's structure and ground state.", "In a wide-gap oxide of Ti, V, Nb, Ta, Mo or W, the gap in r²SCAN is typically 0 to 15% below the measured edge of absorption, by our tests.", "r²SCAN can choose the wrong magnetic order, or give one to a crystal that really has none."], "caution": "The crystal's structure or ground state is in some doubt; see the notes after the results.", "values": {"infrared_active_lines": 38, "strongest_line_cm-1": 767, "its_intensity_km_per_mol": 4901, "total_intensity_km_per_mol": 15207, "highest_polar_longitudinal_frequency_cm-1": 951, "lines": [{"frequency_cm-1": 68, "symmetry": "Bg", "relative_intensity": null, "raman_active": true, "kinetic_energy": "Mo 36%, O 32%, Gd 26%"}, {"frequency_cm-1": 75, "symmetry": "Eg", "relative_intensity": null, "raman_active": true, "kinetic_energy": "Mo 37%, O 30%, Gd 22%"}, {"frequency_cm-1": 76, "symmetry": "Bg", "relative_intensity": null, "raman_active": true, "kinetic_energy": "Mo 43%, O 33%", "motion": "shifts MoO₄ groups"}, {"frequency_cm-1": 76, "symmetry": "Ag", "relative_intensity": null, "raman_active": true, "kinetic_energy": "Mo 45%, O 39%, Na 16%", "motion": "shifts MoO₄ groups"}, {"frequency_cm-1": 84, "symmetry": "Bu", "relative_intensity": null, "raman_active": false, "kinetic_energy": "Mo 49%, O 42%", "motion": "shifts MoO₄ groups"}, {"frequency_cm-1": 86, "symmetry": "Eu (⊥ c)", "relative_intensity": 0, "raman_active": false, "kinetic_energy": "Mo 47%, O 32%", "motion": "shifts MoO₄ groups"}, {"frequency_cm-1": 87, "symmetry": "Ag", "relative_intensity": null, "raman_active": true, "kinetic_energy": "Mo 57%, O 34%", "motion": "shifts MoO₄ groups"}, {"frequency_cm-1": 94, "symmetry": "Eg", "relative_intensity": null, "raman_active": true, "kinetic_energy": "Na 31%, Mo 30%, O 28%"}, {"frequency_cm-1": 96, "symmetry": "Eu (⊥ c)", "relative_intensity": 0, "raman_active": false, "kinetic_energy": "O 41%, Na 25%, Mo 24%"}, {"frequency_cm-1": 96, "symmetry": "Au (∥ c)", "relative_intensity": 0, "raman_active": false, "kinetic_energy": "Mo 48%, O 27%", "motion": "shifts MoO₄ groups"}, {"frequency_cm-1": 105, "symmetry": "Bg", "relative_intensity": null, "raman_active": true, "kinetic_energy": "Mo 56%, O 27%, Na 17%", "motion": "shifts MoO₄ groups"}, {"frequency_cm-1": 112, "symmetry": "Ag", "relative_intensity": null, "raman_active": true, "kinetic_energy": "Mo 51%, O 35%", "motion": "shifts MoO₄ groups"}, {"frequency_cm-1": 113, "symmetry": "Bu", "relative_intensity": null, "raman_active": false, "kinetic_energy": "Mo 51%, O 41%", "motion": "shifts MoO₄ groups"}, {"frequency_cm-1": 113, "symmetry": "Eg", "relative_intensity": null, "raman_active": true, "kinetic_energy": "Na 42%, Mo 35%, O 22%"}, {"frequency_cm-1": 117, "symmetry": "Eu (⊥ c)", "relative_intensity": 0, "raman_active": false, "kinetic_energy": "Mo 39%, O 36%, Na 18%", "motion": "shifts MoO₄ groups"}, {"frequency_cm-1": 118, "symmetry": "Au (∥ c)", "relative_intensity": 0, "raman_active": false, "kinetic_energy": "O 64%, Mo 17%"}, {"frequency_cm-1": 120, "symmetry": "Bu", "relative_intensity": null, "raman_active": false, "kinetic_energy": "Mo 60%, O 33%", "motion": "shifts MoO₄ groups"}, {"frequency_cm-1": 122, "symmetry": "Eu (⊥ c)", "relative_intensity": 0, "raman_active": false, "kinetic_energy": "Na 40%, O 27%, Gd 18%"}, {"frequency_cm-1": 124, "symmetry": "Au (∥ c)", "relative_intensity": 0, "raman_active": false, "kinetic_energy": "O 36%, Mo 30%, Na 27%"}, {"frequency_cm-1": 127, "symmetry": "Eg", "relative_intensity": null, "raman_active": true, "kinetic_energy": "Mo 34%, Gd 33%, O 20%"}, {"frequency_cm-1": 137, "symmetry": "Au (∥ c)", "relative_intensity": 0, "raman_active": false, "kinetic_energy": "Na 27%, O 25%, Gd 24%"}, {"frequency_cm-1": 141, "symmetry": "Bg", "relative_intensity": null, "raman_active": true, "kinetic_energy": "Mo 39%, O 26%, Na 18%"}, {"frequency_cm-1": 145, "symmetry": "Eg", "relative_intensity": null, "raman_active": true, "kinetic_energy": "Mo 37%, O 33%, Gd 20%", "motion": "shifts MoO₄ groups"}, {"frequency_cm-1": 146, "symmetry": "Ag", "relative_intensity": null, "raman_active": true, "kinetic_energy": "Na 45%, O 34%, Mo 21%"}, {"frequency_cm-1": 152, "symmetry": "Eu (⊥ c)", "relative_intensity": 11, "raman_active": false, "kinetic_energy": "O 42%, Gd 26%, Na 25%"}, {"frequency_cm-1": 157, "symmetry": "Bg", "relative_intensity": null, "raman_active": true, "kinetic_energy": "O 41%, Na 37%, Gd 18%"}, {"frequency_cm-1": 158, "symmetry": "Bu", "relative_intensity": null, "raman_active": false, "kinetic_energy": "Na 72%, O 28%"}, {"frequency_cm-1": 160, "symmetry": "Eg", "relative_intensity": null, "raman_active": true, "kinetic_energy": "Na 62%, O 26%"}, {"frequency_cm-1": 165, "symmetry": "Bg", "relative_intensity": null, "raman_active": true, "kinetic_energy": "Na 82%"}, {"frequency_cm-1": 168, "symmetry": "Au (∥ c)", "relative_intensity": 3, "raman_active": false, "kinetic_energy": "Na 42%, Gd 26%, O 18%"}, {"frequency_cm-1": 170, "symmetry": "Eu (⊥ c)", "relative_intensity": 0, "raman_active": false, "kinetic_energy": "O 60%, Na 37%"}, {"frequency_cm-1": 170, "symmetry": "Eg", "relative_intensity": null, "raman_active": true, "kinetic_energy": "O 74%, Na 21%", "motion": "turns MoO₄ groups"}, {"frequency_cm-1": 172, "symmetry": "Bu", "relative_intensity": null, "raman_active": false, "kinetic_energy": "O 67%, Mo 25%"}, {"frequency_cm-1": 174, "symmetry": "Ag", "relative_intensity": null, "raman_active": true, "kinetic_energy": "Na 50%, O 42%"}, {"frequency_cm-1": 181, "symmetry": "Au (∥ c)", "relative_intensity": 0, "raman_active": false, "kinetic_energy": "Na 73%, O 17%"}, {"frequency_cm-1": 181, "symmetry": "Ag", "relative_intensity": null, "raman_active": true, "kinetic_energy": "O 55%, Na 38%"}, {"frequency_cm-1": 182, "symmetry": "Eu (⊥ c)", "relative_intensity": 5, "raman_active": false, "kinetic_energy": "Na 70%, O 20%"}, {"frequency_cm-1": 183, "symmetry": "Bu", "relative_intensity": null, "raman_active": false, "kinetic_energy": "Na 87%"}, {"frequency_cm-1": 184, "symmetry": "Bg", "relative_intensity": null, "raman_active": true, "kinetic_energy": "Na 90%"}, {"frequency_cm-1": 184, "symmetry": "Eg", "relative_intensity": null, "raman_active": true, "kinetic_energy": "Na 78%"}, {"frequency_cm-1": 185, "symmetry": "Au (∥ c)", "relative_intensity": 2, "raman_active": false, "kinetic_energy": "O 63%, Na 30%"}, {"frequency_cm-1": 189, "symmetry": "Eu (⊥ c)", "relative_intensity": 10, "raman_active": false, "kinetic_energy": "Na 56%, O 34%"}, {"frequency_cm-1": 193, "symmetry": "Eg", "relative_intensity": null, "raman_active": true, "kinetic_energy": "O 55%, Na 38%"}, {"frequency_cm-1": 196, "symmetry": "Ag", "relative_intensity": null, "raman_active": true, "kinetic_energy": "O 49%, Na 46%"}, {"frequency_cm-1": 199, "symmetry": "Au (∥ c)", "relative_intensity": 0, "raman_active": false, "kinetic_energy": "Na 63%, O 33%"}, {"frequency_cm-1": 200, "symmetry": "Bg", "relative_intensity": null, "raman_active": true, "kinetic_energy": "O 71%, Na 16%", "motion": "turns MoO₄ groups"}, {"frequency_cm-1": 203, "symmetry": "Bu", "relative_intensity": null, "raman_active": false, "kinetic_energy": "O 89%", "motion": "turns MoO₄ groups"}, {"frequency_cm-1": 214, "symmetry": "Eu (⊥ c)", "relative_intensity": 2, "raman_active": false, "kinetic_energy": "O 57%, Na 30%"}, {"frequency_cm-1": 216, "symmetry": "Bg", "relative_intensity": null, "raman_active": true, "kinetic_energy": "O 57%, Na 33%"}, {"frequency_cm-1": 220, "symmetry": "Bu", "relative_intensity": null, "raman_active": false, "kinetic_energy": "O 82%, Na 17%", "motion": "turns MoO₄ groups"}, {"frequency_cm-1": 230, "symmetry": "Au (∥ c)", "relative_intensity": 4, "raman_active": false, "kinetic_energy": "O 84%"}, {"frequency_cm-1": 239, "symmetry": "Bg", "relative_intensity": null, "raman_active": true, "kinetic_energy": "O 73%, Na 16%", "motion": "turns MoO₄ groups"}, {"frequency_cm-1": 240, "symmetry": "Au (∥ c)", "relative_intensity": 3, "raman_active": false, "kinetic_energy": "Na 82%"}, {"frequency_cm-1": 240, "symmetry": "Bu", "relative_intensity": null, "raman_active": false, "kinetic_energy": "Na 71%, O 22%"}, {"frequency_cm-1": 240, "symmetry": "Ag", "relative_intensity": null, "raman_active": true, "kinetic_energy": "O 62%, Na 28%"}, {"frequency_cm-1": 242, "symmetry": "Ag", "relative_intensity": null, "raman_active": true, "kinetic_energy": "Na 47%, O 45%"}, {"frequency_cm-1": 244, "symmetry": "Eg", "relative_intensity": null, "raman_active": true, "kinetic_energy": "Na 48%, O 46%"}, {"frequency_cm-1": 246, "symmetry": "Eg", "relative_intensity": null, "raman_active": true, "kinetic_energy": "O 55%, Na 36%"}, {"frequency_cm-1": 250, "symmetry": "Bg", "relative_intensity": null, "raman_active": true, "kinetic_energy": "Na 66%, O 29%"}, {"frequency_cm-1": 250, "symmetry": "Eu (⊥ c)", "relative_intensity": 2, "raman_active": false, "kinetic_energy": "Na 60%, O 35%"}, {"frequency_cm-1": 279, "symmetry": "Bu", "relative_intensity": null, "raman_active": false, "kinetic_energy": "O 73%, Mo 20%", "motion": "bends MoO₄ groups"}, {"frequency_cm-1": 289, "symmetry": "Eu (⊥ c)", "relative_intensity": 2, "raman_active": false, "kinetic_energy": "O 86%", "motion": "bends MoO₄ groups"}, {"frequency_cm-1": 296, "symmetry": "Au (∥ c)", "relative_intensity": 2, "raman_active": false, "kinetic_energy": "O 86%", "motion": "bends MoO₄ groups"}, {"frequency_cm-1": 311, "symmetry": "Eg", "relative_intensity": null, "raman_active": true, "kinetic_energy": "O 86%", "motion": "bends MoO₄ groups"}, {"frequency_cm-1": 321, "symmetry": "Eu (⊥ c)", "relative_intensity": 8, "raman_active": false, "kinetic_energy": "O 90%", "motion": "bends MoO₄ groups"}, {"frequency_cm-1": 331, "symmetry": "Bg", "relative_intensity": null, "raman_active": true, "kinetic_energy": "O 96%", "motion": "bends MoO₄ groups"}, {"frequency_cm-1": 334, "symmetry": "Au (∥ c)", "relative_intensity": 1, "raman_active": false, "kinetic_energy": "O 91%", "motion": "bends MoO₄ groups"}, {"frequency_cm-1": 337, "symmetry": "Ag", "relative_intensity": null, "raman_active": true, "kinetic_energy": "O 97%", "motion": "bends MoO₄ groups"}, {"frequency_cm-1": 338, "symmetry": "Eg", "relative_intensity": null, "raman_active": true, "kinetic_energy": "O 93%", "motion": "bends MoO₄ groups"}, {"frequency_cm-1": 340, "symmetry": "Bu", "relative_intensity": null, "raman_active": false, "kinetic_energy": "O 95%", "motion": "bends MoO₄ groups"}, {"frequency_cm-1": 345, "symmetry": "Ag", "relative_intensity": null, "raman_active": true, "kinetic_energy": "O 97%", "motion": "bends MoO₄ groups"}, {"frequency_cm-1": 353, "symmetry": "Eg", "relative_intensity": null, "raman_active": true, "kinetic_energy": "O 93%", "motion": "bends MoO₄ groups"}, {"frequency_cm-1": 355, "symmetry": "Bg", "relative_intensity": null, "raman_active": true, "kinetic_energy": "O 92%", "motion": "bends MoO₄ groups"}, {"frequency_cm-1": 357, "symmetry": "Au (∥ c)", "relative_intensity": 0, "raman_active": false, "kinetic_energy": "O 93%", "motion": "bends MoO₄ groups"}, {"frequency_cm-1": 359, "symmetry": "Eu (⊥ c)", "relative_intensity": 0, "raman_active": false, "kinetic_energy": "O 91%", "motion": "bends MoO₄ groups"}, {"frequency_cm-1": 368, "symmetry": "Bu", "relative_intensity": null, "raman_active": false, "kinetic_energy": "O 92%", "motion": "bends MoO₄ groups"}, {"frequency_cm-1": 368, "symmetry": "Ag", "relative_intensity": null, "raman_active": true, "kinetic_energy": "O 90%", "motion": "bends MoO₄ groups"}, {"frequency_cm-1": 374, "symmetry": "Bg", "relative_intensity": null, "raman_active": true, "kinetic_energy": "O 84%", "motion": "bends MoO₄ groups"}, {"frequency_cm-1": 375, "symmetry": "Eg", "relative_intensity": null, "raman_active": true, "kinetic_energy": "O 92%", "motion": "bends MoO₄ groups"}, {"frequency_cm-1": 378, "symmetry": "Ag", "relative_intensity": null, "raman_active": true, "kinetic_energy": "O 90%", "motion": "bends MoO₄ groups"}, {"frequency_cm-1": 378, "symmetry": "Eu (⊥ c)", "relative_intensity": 0, "raman_active": false, "kinetic_energy": "O 93%", "motion": "bends MoO₄ groups"}, {"frequency_cm-1": 385, "symmetry": "Au (∥ c)", "relative_intensity": 0, "raman_active": false, "kinetic_energy": "O 88%", "motion": "bends MoO₄ groups"}, {"frequency_cm-1": 393, "symmetry": "Eg", "relative_intensity": null, "raman_active": true, "kinetic_energy": "O 94%", "motion": "bends MoO₄ groups"}, {"frequency_cm-1": 394, "symmetry": "Bg", "relative_intensity": null, "raman_active": true, "kinetic_energy": "O 93%", "motion": "bends MoO₄ groups"}, {"frequency_cm-1": 394, "symmetry": "Au (∥ c)", "relative_intensity": 4, "raman_active": false, "kinetic_energy": "O 95%", "motion": "bends MoO₄ groups"}, {"frequency_cm-1": 395, "symmetry": "Bu", "relative_intensity": null, "raman_active": false, "kinetic_energy": "O 93%", "motion": "bends MoO₄ groups"}, {"frequency_cm-1": 396, "symmetry": "Eu (⊥ c)", "relative_intensity": 2, "raman_active": false, "kinetic_energy": "O 91%", "motion": "bends MoO₄ groups"}, {"frequency_cm-1": 403, "symmetry": "Ag", "relative_intensity": null, "raman_active": true, "kinetic_energy": "O 92%", "motion": "bends MoO₄ groups"}, {"frequency_cm-1": 404, "symmetry": "Bg", "relative_intensity": null, "raman_active": true, "kinetic_energy": "O 96%", "motion": "bends MoO₄ groups"}, {"frequency_cm-1": 418, "symmetry": "Bu", "relative_intensity": null, "raman_active": false, "kinetic_energy": "O 94%", "motion": "bends MoO₄ groups"}, {"frequency_cm-1": 755, "symmetry": "Ag", "relative_intensity": null, "raman_active": true, "kinetic_energy": "O 79%, Mo 21%", "motion": "stretches Mo–O antisymmetrically"}, {"frequency_cm-1": 767, "symmetry": "Eu (⊥ c)", "relative_intensity": 100, "raman_active": false, "kinetic_energy": "O 78%, Mo 22%", "motion": "stretches Mo–O antisymmetrically"}, {"frequency_cm-1": 772, "symmetry": "Bg", "relative_intensity": null, "raman_active": true, "kinetic_energy": "O 77%, Mo 23%", "motion": "stretches Mo–O antisymmetrically"}, {"frequency_cm-1": 778, "symmetry": "Eg", "relative_intensity": null, "raman_active": true, "kinetic_energy": "O 79%, Mo 20%", "motion": "stretches Mo–O antisymmetrically"}, {"frequency_cm-1": 792, "symmetry": "Au (∥ c)", "relative_intensity": 68, "raman_active": false, "kinetic_energy": "O 82%, Mo 17%", "motion": "stretches Mo–O antisymmetrically"}, {"frequency_cm-1": 799, "symmetry": "Au (∥ c)", "relative_intensity": 10, "raman_active": false, "kinetic_energy": "O 80%, Mo 20%", "motion": "stretches Mo–O antisymmetrically"}, {"frequency_cm-1": 806, "symmetry": "Bu", "relative_intensity": null, "raman_active": false, "kinetic_energy": "O 81%, Mo 19%", "motion": "stretches Mo–O antisymmetrically"}, {"frequency_cm-1": 811, "symmetry": "Eg", "relative_intensity": null, "raman_active": true, "kinetic_energy": "O 81%, Mo 19%", "motion": "stretches Mo–O antisymmetrically"}, {"frequency_cm-1": 833, "symmetry": "Eu (⊥ c)", "relative_intensity": 37, "raman_active": false, "kinetic_energy": "O 79%, Mo 21%", "motion": "stretches Mo–O antisymmetrically"}, {"frequency_cm-1": 833, "symmetry": "Bg", "relative_intensity": null, "raman_active": true, "kinetic_energy": "O 80%, Mo 20%", "motion": "stretches Mo–O antisymmetrically"}, {"frequency_cm-1": 845, "symmetry": "Bg", "relative_intensity": null, "raman_active": true, "kinetic_energy": "O 82%, Mo 18%", "motion": "stretches Mo–O antisymmetrically"}, {"frequency_cm-1": 846, "symmetry": "Ag", "relative_intensity": null, "raman_active": true, "kinetic_energy": "O 79%, Mo 21%", "motion": "stretches Mo–O antisymmetrically"}, {"frequency_cm-1": 848, "symmetry": "Eu (⊥ c)", "relative_intensity": 17, "raman_active": false, "kinetic_energy": "O 85%", "motion": "stretches Mo–O antisymmetrically"}, {"frequency_cm-1": 868, "symmetry": "Bu", "relative_intensity": null, "raman_active": false, "kinetic_energy": "O 84%, Mo 16%", "motion": "stretches Mo–O antisymmetrically"}, {"frequency_cm-1": 876, "symmetry": "Ag", "relative_intensity": null, "raman_active": true, "kinetic_energy": "O 89%", "motion": "stretches Mo–O"}, {"frequency_cm-1": 881, "symmetry": "Eg", "relative_intensity": null, "raman_active": true, "kinetic_energy": "O 87%", "motion": "stretches Mo–O"}, {"frequency_cm-1": 896, "symmetry": "Au (∥ c)", "relative_intensity": 0, "raman_active": false, "kinetic_energy": "O 91%", "motion": "stretches Mo–O"}, {"frequency_cm-1": 900, "symmetry": "Bu", "relative_intensity": null, "raman_active": false, "kinetic_energy": "O 81%, Mo 19%", "motion": "stretches Mo–O antisymmetrically"}, {"frequency_cm-1": 925, "symmetry": "Bu", "relative_intensity": null, "raman_active": false, "kinetic_energy": "O 95%", "motion": "stretches Mo–O"}, {"frequency_cm-1": 927, "symmetry": "Eu (⊥ c)", "relative_intensity": 5, "raman_active": false, "kinetic_energy": "O 95%", "motion": "stretches Mo–O"}, {"frequency_cm-1": 929, "symmetry": "Au (∥ c)", "relative_intensity": 6, "raman_active": false, "kinetic_energy": "O 88%", "motion": "stretches Mo–O"}, {"frequency_cm-1": 932, "symmetry": "Bg", "relative_intensity": null, "raman_active": true, "kinetic_energy": "O 95%", "motion": "stretches Mo–O"}, {"frequency_cm-1": 932, "symmetry": "Ag", "relative_intensity": null, "raman_active": true, "kinetic_energy": "O 92%", "motion": "stretches Mo–O"}, {"frequency_cm-1": 935, "symmetry": "Eg", "relative_intensity": null, "raman_active": true, "kinetic_energy": "O 91%", "motion": "stretches Mo–O"}]}, "structure": {"origin_choice": 2, "cell": {"a": 11.432, "c": 11.368}, "sites": [["Na", "4a", 0, 0.25, 0.125], ["Na", "16f", 0.1215, 0.0459, 0.843], ["Gd", "4b", 0, 0.25, 0.625], ["Mo", "16f", 0.0943, 0.0686, 0.3611], ["O", "16f", 0.0297, 0.3983, 0.2746], ["O", "16f", 0.061, 0.3636, 0.7913], ["O", "16f", 0.0838, 0.4313, 0.562], ["O", "16f", 0.1803, 0.4656, 0.9822]], "relaxed_in": "r²SCAN", "starting_structure": "a calculated one from the Materials Project"}, "ground_state": {"method": "r²SCAN", "program": "dft", "energy_above_hull_meV_per_atom": 0, "magnetic_order": "ferromagnetic", "kind_of_order_is_decided_in_this_method": false}, "notes_on_the_results": {"notes": ["The Born charges, as means over directions and each element's atoms, are 1.21 for Na, 4.52 for Gd, 4.05 for Mo and −1.67 for O. A line's dipole needn't follow from the mean Born charges, since their principal values run from 1.01 to 1.51 for Na and from −3.68 to −0.66 for O.", "The remaining notes are on the crystal's structure and ground state.", "The magnetic order is undecided, since the lowest states are too close to rank with confidence."]}, "run_times": {"this_property": ["r²SCAN finite-difference Γ-point phonons with their ground state (52 atoms, 16 k-points, spin-polarised): 30 min on 16 vCPUs (Intel Xeon).", "r²SCAN single point with Berry-phase polarisation, 41 runs (52 atoms, 3×3×3 k-mesh, spin-polarised): 33 s to 5.3 min each on 16 vCPUs (Intel Xeon), summing to 63 min.", "HSE06 single point (52 atoms, 4 k-points, spin-polarised): 1.8 min on 16 vCPUs (Intel Xeon).", "HSE06 DFPT permittivity and Born charges with their ground state (52 atoms, 4 k-points, further k-points of its own for the field's response, spin-polarised): 22 min on 32 vCPUs (Intel Xeon).", "Together these used 37 vCPU-hours."]}}